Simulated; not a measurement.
{"material": "Pd(001) on Sr-ended SrHfO₃(010) (orthorhombic perovskite structure)", "family": "metal films on oxides and halides", "design": {"metal": "Pd(001)", "substrate": "SrHfO3(010):Sr"}, "interface": "Pd(001) on Sr-ended SrHfO₃(010) (orthorhombic perovskite structure)", "metal_structure": "fcc", "model": "A clean film on a clean face, at 0 K. It is strained to a common cell with at least six of its atoms to a layer, and never to a smaller one or a multiple of that, even where the two lattices match, so it usually meets the face at many different sites. The work of adhesion is the work to part them, or twice the metal's surface energy if that is less. The contact angle follows from it by the Young–Dupré equation.", "method": "r²SCAN+rVV10 with PAW at 450 eV, in the DFT code. The learned potential PET-MAD searched for the face's reconstruction and the film's placing, and DFT relaxed the lowest that it found, with the ceramic's lower half held and the film's outer layers rigid. There is no dipole correction. Each material's crystal and surface energy, and an insulator's band edges, were calculated once beforehand, and aren't among this design's timed runs.", "check_against_measurements": {"summary": "The work of adhesion was compared with published wetting, mostly read at second hand (Harding 1970, Ogino 1973, Li 1992, Gladkikh 2015, and others). Nearly all is of liquid drops, whose works were divided by 0.78, the median ratio of the liquids' measured tensions to the calculated surface energies. On 46 pairs, changes were 0.73 J/m² off, against 0.84 for predicting none, but changes of substrate alone were no better than predicting none, and Fe, Co and Ni on silica came out about 1 J/m² too low. So the least change is supported only for a change of metal. A single contact angle, fitted to all pairs, does better, at 0.60. Pairs that reacted in the laboratory were left out, though some are allowed here, such as Ti on MgO. The angle was not scored, and the height and the barrier are unchecked. Three pairs that were found later, on Y₂O₃ and BaTiO₃, were missed by 0.4 to 0.6 J/m², and leave those figures nearly as they are. Only 16 of the listed crystals were compared, so the rest are unchecked, as are films of Sb, Bi and compounds.", "properties": {"work of adhesion": {"bar": "missed, with an error in a change of 0.73 J/m² where at most 0.45 was allowed, and 73% of signs right where 80% were needed", "least_change_taken_as_resolved": "0.8 J/m²"}}, "failed": {"a work of adhesion's change between two substrates": "an error in a change of 0.68 J/m², against a bar of 0.45 and 0.60 for predicting no change"}}, "warnings": ["This face's ending names its highest atoms, or an ionic crystal's highest cation, which needn't make up its whole outer plane."], "work_of_adhesion_J_per_m2": 1.23, "work_to_part_J_per_m2": 1.23, "work_to_part_before_sides_relax_J_per_m2": 1.54, "work_to_part_by_PET_MAD_J_per_m2": 0.91, "given_back_as_sides_relax_J_per_m2": {"film": 0.24, "ceramic": 0.08}, "contact_angle_degrees": 115, "metal_surface_energy_J_per_m2": 2.1, "ceramic_surface_energy_mean_of_both_faces_J_per_m2": 1.52, "first_layer_above_highest_ceramic_atom_angstrom": 2.31, "first_layer_to_nearest_ceramic_atom": {"Pd–Sr": {"least_angstrom": 2.8, "mean_angstrom": 3.03, "film_atoms": 9, "film_atoms_near_the_least": 9, "near_means_within_angstrom": 0.35}, "Pd–O": {"least_angstrom": 2.16, "mean_angstrom": 2.87, "film_atoms": 9, "film_atoms_near_the_least": 4, "near_means_within_angstrom": 0.35}, "Pd–Hf": {"least_angstrom": 4.13, "mean_angstrom": 4.69, "film_atoms": 9, "film_atoms_near_the_least": 4, "near_means_within_angstrom": 0.35}}, "in_the_top_angstrom_of_a_cell_of_the_bare_face": "2 O and 2 Sr", "area_angstrom2": 66.5, "film_principal_strains": [-0.0097, -0.0143], "angle_as_laid_between_film_shortest_in_plane_bond_and_face_shortest_repeat_degrees": 44.9, "k_mesh": [3, 3, 1], "electron_barrier_with_HSE06_edges_eV": 3.03, "ceramic_HSE06_gap_on_its_mesh_eV": 5.88, "barrier_range_over_the_middle_atoms_eV": 0.63, "barrier_definition": "The bulk's HSE06 conduction edge, lined up on the electrostatic potential at the slab's middle atoms, less the slab's r²SCAN+rVV10 Fermi level. The range is the span of those atoms' line-ups. That span is between single sites of a thin, relaxed slab, and isn't the mean's error. In 173 test designs the innermost atoms alone moved the mean by at most about 0.25 eV.", "bulk_HSE06_and_r2SCAN_edges_seconds_on_16_CPUs": 79, "crystals": ["SrHfO₃ is indexed in Pnma, with a = 5.781 Å, b = 8.139 Å, c = 5.754 Å, as DFT relaxed it. It started from the Materials Project's entry mp-3378, which PET-MAD relaxed first."], "structure_relaxed_by_PET_MAD": {"cell_angstrom": [[5.754, 5.781, 0.0], [-5.754, 5.781, 0.0], [0.0, 0.0, 25.695]], "elements": ["Sr", "Sr", "Sr", "Sr", "O", "O", "O", "O", "O", "O", "O", "O", "Hf", "Hf", "Hf", "Hf", "O", "O", "O", "O", "Sr", "Sr", "Sr", "Sr", "O", "O", "O", "O", "O", "O", "O", "O", "Hf", "Hf", "Hf", "Hf", "O", "O", "O", "O", "Pd", "Pd", "Pd", "Pd", "Pd", "Pd", "Pd", "Pd", "Pd", "Pd", "Pd", "Pd", "Pd", "Pd", "Pd", "Pd", "Pd", "Pd", "Pd", "Pd", "Pd", "Pd", "Pd", "Pd", "Pd", "Pd", "Pd", "Pd", "Pd", "Pd", "Pd", "Pd", "Pd", "Pd", "Pd", "Pd"], "positions_angstrom": [[-0.082, 5.915, 11.711], [-0.011, 0.058, 11.597], [-2.81, 2.97, 11.709], [2.916, 3.002, 11.696], [-0.251, 2.683, 11.834], [-0.248, 8.773, 11.833], [-2.755, 5.708, 11.851], [3.232, 5.72, 11.821], [1.628, 7.416, 10.043], [1.67, 1.667, 9.952], [-4.518, 4.536, 9.898], [1.224, 4.54, 10.056], [-2.894, 5.774, 9.816], [2.864, 5.775, 9.823], [0.012, 8.676, 9.813], [0.016, 2.874, 9.823], [-1.255, 1.252, 9.494], [-1.225, 7.013, 9.604], [-1.625, 4.138, 9.59], [4.108, 4.132, 9.514], [2.909, 8.519, 7.725], [-2.844, 8.519, 7.725], [-0.032, 5.629, 7.725], [-0.032, 11.41, 7.725], [2.471, 5.868, 7.725], [-3.282, 5.868, 7.725], [0.405, 8.758, 7.725], [0.405, 2.977, 7.725], [-1.515, 4.258, 6.043], [-1.515, 10.039, 6.043], [4.392, 7.149, 6.042], [-1.362, 7.149, 6.042], [0.056, 8.648, 5.801], [0.056, 2.867, 5.801], [-2.933, 5.758, 5.801], [2.821, 5.758, 5.801], [1.328, 10.22, 5.5], [1.328, 4.439, 5.5], [1.549, 7.33, 5.503], [-4.205, 7.33, 5.503], [-0.008, 5.799, 14.547], [1.881, 3.897, 14.394], [-1.92, 7.719, 14.416], [-1.899, 3.877, 14.428], [-0.001, 2.07, 13.908], [-3.681, 5.79, 13.869], [1.9, 7.701, 14.393], [3.706, 5.789, 13.918], [-0.004, 9.51, 13.884], [-0.007, 7.784, 16.322], [1.973, 5.798, 16.322], [3.89, 3.936, 16.221], [-1.989, 5.798, 16.326], [-0.005, 3.812, 16.331], [1.842, 1.884, 16.209], [-3.891, 3.907, 16.221], [-1.843, 1.855, 16.215], [0.034, -0.012, 15.817], [-0.004, 5.793, 18.25], [1.914, 3.866, 18.25], [-1.922, 7.72, 18.25], [-1.922, 3.866, 18.25], [-0.004, 1.939, 18.25], [-3.839, 5.793, 18.25], [1.914, 7.72, 18.25], [3.832, 5.793, 18.25], [-0.004, 9.647, 18.25], [-0.004, 7.72, 20.195], [1.914, 5.793, 20.195], [3.832, 3.866, 20.195], [-1.922, 5.793, 20.195], [-0.004, 3.866, 20.195], [1.914, 1.939, 20.195], [-3.839, 3.866, 20.195], [-1.922, 1.939, 20.195], [-0.004, 0.012, 20.195]]}, "structure_relaxed_by_DFT": {"cell_angstrom": [[5.754, 5.781, 0.0], [-5.754, 5.781, 0.0], [0.0, 0.0, 25.695]], "elements": ["Sr", "Sr", "Sr", "Sr", "O", "O", "O", "O", "O", "O", "O", "O", "Hf", "Hf", "Hf", "Hf", "O", "O", "O", "O", "Sr", "Sr", "Sr", "Sr", "O", "O", "O", "O", "O", "O", "O", "O", "Hf", "Hf", "Hf", "Hf", "O", "O", "O", "O", "Pd", "Pd", "Pd", "Pd", "Pd", "Pd", "Pd", "Pd", "Pd", "Pd", "Pd", "Pd", "Pd", "Pd", "Pd", "Pd", "Pd", "Pd", "Pd", "Pd", "Pd", "Pd", "Pd", "Pd", "Pd", "Pd", "Pd", "Pd", "Pd", "Pd", "Pd", "Pd", "Pd", "Pd", "Pd", "Pd"], "positions_angstrom": [[-0.097, 5.938, 11.67], [-0.02, 0.075, 11.561], [-2.821, 2.993, 11.669], [2.92, 3.036, 11.656], [-0.289, 2.676, 11.824], [-0.275, 8.774, 11.823], [-2.73, 5.699, 11.843], [3.253, 5.711, 11.807], [1.61, 7.407, 10.051], [1.65, 1.654, 9.969], [-4.501, 4.523, 9.916], [1.238, 4.529, 10.069], [-2.897, 5.783, 9.792], [2.862, 5.784, 9.8], [0.01, 8.686, 9.789], [0.015, 2.881, 9.805], [-1.267, 1.266, 9.492], [-1.244, 7.035, 9.597], [-1.612, 4.157, 9.588], [4.117, 4.146, 9.511], [2.909, 8.519, 7.725], [-2.844, 8.519, 7.725], [-0.032, 5.629, 7.725], [-0.032, 11.41, 7.725], [2.471, 5.868, 7.725], [-3.282, 5.868, 7.725], [0.405, 8.758, 7.725], [0.405, 2.977, 7.725], [-1.515, 4.258, 6.043], [-1.515, 10.039, 6.043], [4.392, 7.149, 6.042], [-1.362, 7.149, 6.042], [0.056, 8.648, 5.801], [0.056, 2.867, 5.801], [-2.933, 5.758, 5.801], [2.821, 5.758, 5.801], [1.328, 10.22, 5.5], [1.328, 4.439, 5.5], [1.549, 7.33, 5.503], [-4.205, 7.33, 5.503], [0.011, 5.78, 14.465], [1.902, 3.877, 14.335], [-1.903, 7.703, 14.341], [-1.904, 3.872, 14.369], [0.01, 2.062, 13.898], [-3.692, 5.789, 13.845], [1.895, 7.705, 14.325], [3.705, 5.797, 13.914], [0.003, 9.527, 13.869], [0.002, 7.768, 16.238], [1.98, 5.788, 16.239], [3.899, 3.92, 16.156], [-1.974, 5.79, 16.24], [0.004, 3.801, 16.247], [1.858, 1.873, 16.144], [-3.9, 3.916, 16.152], [-1.858, 1.866, 16.154], [0.018, 0.0, 15.802], [0.001, 5.787, 18.15], [1.919, 3.86, 18.15], [-1.917, 7.714, 18.15], [-1.917, 3.86, 18.15], [0.001, 1.933, 18.15], [-3.835, 5.787, 18.15], [1.919, 7.714, 18.15], [3.837, 5.787, 18.15], [0.001, 9.641, 18.15], [0.001, 7.714, 20.096], [1.919, 5.787, 20.096], [3.837, 3.86, 20.096], [-1.917, 5.787, 20.096], [0.001, 3.86, 20.096], [1.919, 1.933, 20.096], [-3.835, 3.86, 20.096], [-1.917, 1.933, 20.096], [0.001, 0.006, 20.096]]}, "run_times": ["search of a film's placings with PET-MAD (76 atoms): 50 s on 16 vCPUs (AMD EPYC).", "r²SCAN+rVV10 relaxation of a slab, 5 runs (36 to 76 atoms): 56 to 368 s each on 16 vCPUs (AMD EPYC, Intel Xeon).", "r²SCAN+rVV10 levels of a slab (76 atoms): 43 s on 16 vCPUs (AMD EPYC)."]}